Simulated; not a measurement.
{"formula": "YRu2Ga2C", "space_group": "P4/mmm", "property": "Bader charges", "method": {"name": "r²SCAN, with Bader's analysis of the density", "program": "our DFT code", "known_error": "In our tests on over 100 crystals, our DFT code's and VASP's mean charges of an element differed by 0.01 e in the median, and by about 0.3 e at most, in perchlorates, where our DFT code's match a calculation with all the electrons."}, "notes": ["A Bader charge is not an oxidation state: in a salt it's usually smaller, and in an alloy it also counts how the atoms share the space.", "Our own script averages the atoms' charges, and gives any maximum of the density on a bond between two like atoms of a non-metal or metalloid to those atoms.", "Electrons between the atoms, as in an electride, count as an atom's unless the density has a maximum there."], "values": {"mean_charges_e": {"Y": 1.73, "Ru": -0.19, "Ga": -0.15, "C": -1.05}, "mean_basin_volumes_Å3": {"Y": 15.5, "Ru": 16.5, "Ga": 16.5, "C": 10.0}}, "structure": {"cell": {"a": 4.075, "c": 5.503}, "sites": [["Y", "1a", 0, 0, 0], ["Ru", "2e", 0, 0.5, 0.5], ["Ga", "2h", 0.5, 0.5, 0.2192], ["C", "1b", 0, 0, 0.5]], "relaxed_in": "r²SCAN", "starting_structure": "a calculated one from the Alexandria database"}, "ground_state": {"method": "r²SCAN", "program": "our DFT code", "energy_above_hull_meV_per_atom": 36, "magnetic_order": "none"}, "run_times": {"this_property": ["Our DFT code, r²SCAN single point with Bader charges (6 atoms, 972 k-points): 18 s on 4 vCPUs (AMD EPYC)."]}}